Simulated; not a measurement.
{"material": "amorphous SiO₂/largely crystalline HfO₂ with an oxide layer of 50% Gd and 50% Tm", "family": "dipole layers between amorphous silica and largely crystalline hafnia", "design": {"dopant": "Tm", "codopant": "Gd", "share": 50}, "added_cations_1e14_per_cm2": {"Gd": 3.63, "Tm": 3.63}, "method": "Learned potentials made this structure. NEP89 quenched the two films, and PET-MAD relaxed them, and then, with every mass set to 25 u, melted the middle of the stack at 5000 K, held it at 3200 K for 4.5 ps, cooled it to 1400 K in 9 ps and then to 100 K, and relaxed it. r²SCAN in VASP at 420 eV (PAW, Γ point, dipole correction) then relaxed it for up to 12 steps, towards 0.12 eV/Å. Atoms tagged 0 stayed where the potentials put them, and those tagged 2 moved as one body. A threshold shift is the vacuum step of a blank, which is the same stack with a layer of HfO₂, less this stack's. The learned potential is poor for open 4f shells, so it melted Y in place of Gd, and only the DFT relaxation tells the two apart. There Gd is trivalent, with its 4f electrons held in the core, so their levels are left out of the gap. The learned potential is poor for open 4f shells, so it melted Lu in place of Tm, and only the DFT relaxation tells the two apart. There Tm is trivalent, with its 4f electrons held in the core, so their levels are left out of the gap. Our DFT code has no PAW file of Eu, Gd or Yb with 4f in the core, so VASP calculated these cells. The undoped ones are our DFT code's.", "check_against_measurements": "This method missed its check: for six elements, differences between mean shifts were 0.32 V off, where 0.25 was allowed and predicting no change gives 0.44. That supports a large change's direction, and not its size. The other quantities are unchecked. Measured with Gd alone, in other stacks: about −0.35 V from a cap of unknown dose, though +0.11 V without the gate's silicon overlayer (Caraveo-Frescas et al., Applied Physics Letters, 2012). No measured shift was compared for Tm.", "limits": "There is no silicon channel, gate metal or fixed charge, and the layer was put at the interface by hand. The potentials have no explicit long-range electrostatics. PET-MAD's energies favour large dipoles more than r²SCAN's do, so it probably exaggerates differences between layers. The slab's free faces can set its gap. The melt's height is fixed by an assumed volume for each oxide, which the added thickness mostly repeats.", "note": "This is one small glass. Its step scatters from glass to glass by 0.6 to 1.2 V, depending on the layer, so only the mean of many is a prediction. A state's shares are of its weight inside VASP's PAW spheres, and another division would give other shares.", "caution": "Some of these results are doubtful; see the notes after them.", "zero_of_the_shifts": "The blank only adds HfO₂ to HfO₂, which should shift nothing, yet its vacuum step lies 0.26 ± 0.05 V from that of the stack with no layer, for an unknown cause. So the zero of these shifts is unsure by about that much, and those from the blank were mostly more negative than the measured ones.", "threshold_shift_of_all_cells_V": {"mean": -0.281, "standard_error": 0.082, "cells": 128, "mean_from_the_stack_with_no_layer": -0.016}, "r2SCAN": {"vacuum_step_hafnia_less_silica_eV": -2.31, "slab_gap_eV": 3.489, "highest_filled_state_shares": {"O": 0.97, "Si": 0.0, "Hf": 0.0, "Tm": 0.0, "Gd": 0.02}, "lowest_empty_state_shares": {"O": 0.14, "Si": 0.0, "Hf": 0.86, "Tm": 0.0, "Gd": 0.0}, "threshold_shift_V": 0.892, "largest_force_left_eV_per_angstrom": 0.081, "dopants": {"Gd": {"effective_coordination_number": 4.65, "oxygen_bond_angstrom": 2.27, "share_of_its_oxygens_on_Si": 0.82, "share_of_its_oxygens_on_Hf": 0.24}, "Tm": {"effective_coordination_number": 5.7, "oxygen_bond_angstrom": 2.24, "share_of_its_oxygens_on_Si": 0.56, "share_of_its_oxygens_on_Hf": 0.61}}, "Si_O_Si_bridges": 37, "oxygens_on_one_Si": 22, "O_O_bonds": 0}, "structure_from_the_learned_potentials": {"cell_angstrom": [10.5, 10.5, 29.0], "elements": "O O O O O O Si O O O O O Si Si O O Si O O Si O O Si Si O O O Si O Si Si O O O O O Si O O O Si O O Si Si Si O Si Si Si Si Si O O Si Si O O O O O Si O O Si O O O O O O O Hf O Hf Hf O Hf Hf Hf O Hf O O O O O O O Hf Hf O Hf Hf O O O O Hf O O O Hf O O O O Hf O O O O O Hf O O O Hf Hf Hf O Hf O O O Hf Hf O O O O O O O O O O Hf Hf O O O Hf O Tm Tm O Gd O Gd O O O O Tm O O O O O Gd Gd Tm O", "tags": "11011101000011110100001111110101011001101010001011111001111110011000000121112121222212212121211121221121211211122111211112222122112212222121112211111111111111111111", "positions_angstrom": [[7.857, 8.676, 12.078], [3.477, 7.314, 15.21], [5.738, 10.232, 6.152], [6.923, 9.711, 18.274], [9.961, 4.137, 13.021], [4.112, 0.589, 10.707], [6.43, 6.566, 7.381], [9.778, 6.769, 12.182], [1.25, 0.537, 7.266], [0.655, 1.933, 5.145], [3.642, 8.702, 6.591], [6.142, 5.999, 8.902], [10.346, 8.072, 16.97], [4.82, 6.293, 9.824], [10.052, 1.321, 8.938], [7.017, 7.78, 14.409], [0.728, 7.141, 7.782], [2.235, 1.846, 9.31], [9.621, 7.134, 5.235], [8.644, 1.46, 8.12], [10.139, 5.967, 7.539], [3.02, 0.403, 5.473], [6.303, 5.069, 11.961], [9.786, 2.486, 12.984], [3.737, 4.501, 18.656], [8.948, 4.645, 10.636], [10.314, 9.033, 10.953], [9.227, 5.28, 12.116], [0.461, 9.756, 5.04], [9.788, 3.556, 16.645], [0.999, 1.764, 8.302], [3.695, 5.513, 10.618], [2.16, 6.698, 7.129], [0.99, 7.39, 9.351], [6.624, 3.694, 11.159], [4.944, 6.432, 6.666], [1.363, 0.512, 5.649], [7.852, 2.522, 9.127], [8.854, 1.822, 14.146], [7.773, 0.113, 7.894], [3.179, 0.484, 9.426], [8.379, 9.39, 5.723], [8.904, 7.588, 16.482], [7.14, 9.61, 6.78], [4.124, 10.233, 6.53], [3.674, 7.267, 7.301], [6.346, 3.558, 15.044], [10.28, 2.947, 6.13], [9.479, 8.419, 12.2], [6.688, 8.85, 13.22], [1.308, 8.613, 10.388], [8.108, 3.214, 10.56], [7.691, 5.376, 12.824], [0.056, 8.493, 7.186], [9.87, 8.713, 5.733], [2.752, 5.805, 15.216], [8.932, 2.243, 11.589], [2.242, 8.2, 11.618], [0.155, 7.001, 18.232], [5.155, 8.617, 12.693], [0.687, 1.711, 13.314], [9.252, 5.818, 6.183], [8.962, 2.128, 6.668], [5.847, 6.436, 11.226], [4.893, 3.749, 14.351], [9.746, 4.379, 5.539], [3.961, 7.389, 8.897], [6.796, 8.162, 7.444], [7.65, 5.815, 6.588], [4.055, 0.388, 8.024], [0.745, 3.134, 7.446], [2.067, 9.791, 9.561], [5.157, 6.683, 22.43], [8.715, 4.147, 19.998], [5.068, 0.259, 18.275], [3.011, 9.204, 15.874], [5.156, 2.799, 23.903], [6.958, 8.454, 19.904], [3.407, 4.095, 23.533], [1.66, 0.413, 18.459], [1.657, 2.8, 23.906], [6.908, 9.346, 23.531], [10.407, 0.316, 22.145], [6.907, 2.845, 21.949], [8.563, 1.648, 20.183], [5.16, 8.051, 23.901], [5.157, 10.492, 23.955], [5.146, 2.026, 20.289], [3.405, 2.844, 21.948], [1.848, 5.6, 18.516], [3.407, 9.346, 23.531], [10.444, 1.463, 18.494], [6.905, 4.095, 23.533], [10.371, 3.002, 19.835], [5.036, 9.534, 19.901], [1.588, 4.146, 19.954], [3.407, 0.317, 22.141], [5.872, 6.307, 16.414], [8.655, 6.682, 22.431], [10.41, 8.096, 21.945], [1.583, 9.466, 19.953], [10.432, 4.212, 18.067], [10.407, 9.343, 23.532], [1.709, 1.642, 20.279], [3.408, 5.568, 22.144], [1.841, 5.588, 16.52], [3.388, 6.987, 18.263], [1.657, 6.681, 22.429], [3.397, 1.592, 18.299], [10.28, 9.45, 17.942], [9.938, 9.084, 13.576], [8.658, 8.05, 23.902], [8.657, 10.492, 23.96], [6.992, 2.919, 19.796], [1.654, 0.515, 16.36], [1.011, 8.447, 15.941], [10.408, 2.843, 21.951], [8.586, 0.531, 18.22], [10.356, 8.344, 19.897], [3.308, 2.924, 19.845], [2.955, 10.368, 14.287], [5.158, 1.432, 22.43], [3.408, 8.095, 21.946], [1.657, 5.241, 23.956], [5.157, 5.241, 23.958], [5.222, 5.953, 18.287], [1.657, 1.432, 22.433], [8.658, 2.801, 23.906], [6.956, 7.198, 18.383], [3.184, 9.522, 18.01], [8.653, 5.241, 23.959], [6.906, 5.568, 22.143], [1.693, 6.899, 20.271], [6.911, 8.096, 21.945], [1.657, 8.05, 23.9], [6.91, 0.32, 22.143], [1.658, 10.491, 23.958], [3.343, 8.285, 19.805], [10.406, 4.095, 23.535], [8.829, 4.838, 16.259], [5.139, 6.948, 20.235], [8.723, 6.992, 20.281], [8.659, 1.433, 22.434], [10.405, 5.568, 22.145], [6.902, 8.482, 16.448], [8.581, 5.663, 18.481], [3.766, 4.399, 15.341], [4.455, 0.225, 12.738], [8.734, 9.549, 19.948], [2.215, 2.156, 14.874], [2.227, 5.636, 13.725], [5.068, 9.949, 16.396], [8.349, 10.383, 16.213], [5.194, 4.889, 13.174], [7.31, 5.626, 15.058], [6.576, 4.538, 18.699], [6.649, 1.63, 18.174], [6.554, 10.43, 13.779], [0.5, 3.069, 15.743], [8.7, 2.359, 16.942], [3.53, 6.816, 12.455], [10.263, 0.067, 14.93], [7.199, 1.496, 15.306], [4.309, 2.328, 13.861]]}, "structure_after_r2SCAN": {"cell_angstrom": [10.5, 10.5, 29.0], "elements": "O O O O O O Si O O O O O Si Si O O Si O O Si O O Si Si O O O Si O Si Si O O O O O Si O O O Si O O Si Si Si O Si Si Si Si Si O O Si Si O O O O O Si O O Si O O O O O O O Hf O Hf Hf O Hf Hf Hf O Hf O O O O O O O Hf Hf O Hf Hf O O O O Hf O O O Hf O O O O Hf O O O O O Hf O O O Hf Hf Hf O Hf O O O Hf Hf O O O O O O O O O O Hf Hf O O O Hf O Tm Tm O Gd O Gd O O O O Tm O O O O O Gd Gd Tm O", "tags": "11011101000011110100001111110101011001101010001011111001111110011000000121112121222212212121211121221121211211122111211112222122112212222121112211111111111111111111", "positions_angstrom": [[7.789, 8.625, 12.012], [3.342, 7.263, 15.217], [5.738, 10.232, 6.152], [6.788, 9.668, 18.254], [9.864, 4.114, 13.029], [4.101, 0.576, 10.692], [6.43, 6.566, 7.381], [9.715, 6.744, 12.153], [1.25, 0.537, 7.266], [0.655, 1.933, 5.145], [3.642, 8.702, 6.591], [6.142, 5.999, 8.902], [10.196, 7.966, 16.917], [4.8, 6.266, 9.797], [10.05, 1.33, 8.942], [6.936, 7.74, 14.361], [0.728, 7.141, 7.782], [2.238, 1.849, 9.304], [9.621, 7.134, 5.235], [8.644, 1.46, 8.12], [10.139, 5.967, 7.539], [3.02, 0.403, 5.473], [6.228, 5.028, 11.938], [9.671, 2.464, 12.983], [3.62, 4.443, 18.65], [8.898, 4.621, 10.616], [10.263, 9.03, 10.926], [9.162, 5.256, 12.094], [0.461, 9.756, 5.04], [9.686, 3.455, 16.645], [0.999, 1.764, 8.302], [3.66, 5.451, 10.546], [2.16, 6.698, 7.129], [0.98, 7.392, 9.352], [6.564, 3.675, 11.114], [4.944, 6.432, 6.666], [1.363, 0.512, 5.649], [7.824, 2.515, 9.098], [8.709, 1.825, 14.138], [7.773, 0.113, 7.894], [3.169, 0.482, 9.41], [8.379, 9.39, 5.723], [8.756, 7.471, 16.412], [7.14, 9.61, 6.78], [4.124, 10.233, 6.53], [3.674, 7.267, 7.301], [6.332, 3.583, 15.05], [10.28, 2.947, 6.13], [9.415, 8.393, 12.152], [6.623, 8.784, 13.152], [1.269, 8.629, 10.376], [8.051, 3.197, 10.533], [7.617, 5.349, 12.794], [0.056, 8.493, 7.186], [9.87, 8.713, 5.733], [2.658, 5.736, 15.206], [8.842, 2.218, 11.58], [2.184, 8.228, 11.63], [0.025, 6.915, 18.188], [5.084, 8.541, 12.647], [0.566, 1.672, 13.306], [9.252, 5.818, 6.183], [8.962, 2.128, 6.668], [5.774, 6.405, 11.225], [4.87, 3.718, 14.37], [9.746, 4.379, 5.539], [3.961, 7.389, 8.897], [6.796, 8.162, 7.444], [7.65, 5.815, 6.588], [4.055, 0.388, 8.024], [0.745, 3.134, 7.446], [2.046, 9.796, 9.554], [5.028, 6.641, 22.37], [8.591, 4.045, 19.934], [4.941, 0.196, 18.239], [2.864, 9.148, 15.858], [5.028, 2.757, 23.843], [6.816, 8.403, 19.86], [3.278, 4.053, 23.473], [1.553, 0.339, 18.434], [1.528, 2.758, 23.845], [6.779, 9.304, 23.47], [10.278, 0.274, 22.084], [6.778, 2.803, 21.888], [8.416, 1.576, 20.139], [5.03, 8.009, 23.841], [5.028, 10.449, 23.895], [5.018, 1.955, 20.252], [3.276, 2.802, 21.888], [1.739, 5.516, 18.498], [3.278, 9.303, 23.47], [10.321, 1.33, 18.5], [6.776, 4.053, 23.473], [10.252, 2.91, 19.783], [4.897, 9.457, 19.852], [1.469, 4.057, 19.919], [3.278, 0.275, 22.081], [5.803, 6.233, 16.376], [8.526, 6.639, 22.371], [10.282, 8.054, 21.884], [1.433, 9.377, 19.889], [10.348, 4.101, 18.057], [10.278, 9.301, 23.472], [1.598, 1.573, 20.239], [3.279, 5.526, 22.084], [1.751, 5.476, 16.509], [3.274, 6.909, 18.225], [1.528, 6.639, 22.368], [3.274, 1.521, 18.265], [10.076, 9.346, 17.878], [9.841, 9.04, 13.55], [8.528, 8.008, 23.842], [8.528, 10.45, 23.9], [6.859, 2.845, 19.74], [1.554, 0.418, 16.363], [0.891, 8.366, 15.928], [10.279, 2.801, 21.891], [8.449, 0.466, 18.173], [10.204, 8.279, 19.837], [3.186, 2.858, 19.798], [2.811, 10.312, 14.279], [5.029, 1.39, 22.37], [3.279, 8.052, 21.886], [1.528, 5.199, 23.896], [5.028, 5.199, 23.897], [5.105, 5.892, 18.228], [1.528, 1.389, 22.372], [8.529, 2.758, 23.845], [6.81, 7.154, 18.348], [3.065, 9.441, 17.989], [8.524, 5.199, 23.899], [6.777, 5.525, 22.083], [1.575, 6.825, 20.226], [6.782, 8.054, 21.885], [1.528, 8.008, 23.84], [6.78, 0.277, 22.082], [1.529, 10.449, 23.898], [3.209, 8.208, 19.754], [10.277, 4.053, 23.474], [8.76, 4.749, 16.275], [5.01, 6.88, 20.194], [8.594, 6.928, 20.238], [8.53, 1.391, 22.374], [10.276, 5.526, 22.085], [6.762, 8.448, 16.399], [8.434, 5.581, 18.449], [3.718, 4.366, 15.333], [4.354, 0.136, 12.727], [8.597, 9.475, 19.919], [2.148, 2.088, 14.856], [2.139, 5.536, 13.715], [4.928, 9.917, 16.358], [8.168, 10.333, 16.179], [5.113, 4.797, 13.132], [7.322, 5.628, 15.038], [6.434, 4.488, 18.698], [6.493, 1.575, 18.127], [6.491, 10.353, 13.728], [0.374, 2.927, 15.736], [8.592, 2.272, 16.973], [3.437, 6.739, 12.408], [10.132, 0.041, 14.928], [7.015, 1.436, 15.248], [4.354, 2.235, 13.968]]}, "notes_on_the_results": {"known_limit": "Where our DFT code holds a lanthanide's 4f shell in the core, it uses pslibrary's PAW files with an added f projector. That projector was set by agreement with VASP, so a repeat in VASP isn't wholly independent. "}, "run_times": ["melt and quench of 2 cells with the learned potential PET-MAD, 64 runs (164 atoms): 3,252 to 5,712 s each on 4 vCPUs (AMD EPYC, Intel Xeon).", "r²SCAN relaxation in VASP, 128 runs (164 atoms): 1,380 to 11,804 s each on 16 vCPUs (AMD EPYC, Intel Xeon).", "HSE06 single point in VASP, 4 runs (164 atoms): 1,364 to 2,276 s each on 16 vCPUs (AMD EPYC)."]}